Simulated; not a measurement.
{"formula": "SrPb2P2", "space_group": "R-3m", "property": "spin–orbit splittings at the band edges", "method": {"name": "r²SCAN with spin–orbit coupling", "program": "dft", "known_error": "In our tests on 11 semiconductors with no atom heavier than tellurium, r²SCAN's split-off energies were typically 5% under the measured ones (in Carrier and Wei, arXiv:cond-mat/0403409), while its gaps are usually too narrow, and its spin splittings have had only one test against measurement (Sakano et al., arXiv:1205.3005)."}, "notes": ["The bands, and so the gap, were made self-consistent with spin–orbit coupling, with no atom moved.", "The crystal has an inversion, which with time reversal keeps every level twofold, so no band's spins are split.", "The remaining notes are on the crystal's structure and ground state.", "The ground state's two gaps alone don't show whether spin–orbit coupling has inverted the bands.", "Without spin–orbit coupling, the gap in r²SCAN+rVV10 of a compound of Pb, Bi or Po can be far wider than the real one, as it is in PbTe and Bi₂Te₃.", "With spin–orbit coupling a gap in r²SCAN+rVV10 is usually too narrow, unless the bands are inverted, so it needn't be nearer the real one than the gap without."], "caution": "Some of these results are doubtful; see the notes after them.", "values": {"r²SCAN_gap_without_the_coupling_eV": 0.29, "r²SCAN_gap_with_the_coupling_eV": 0.08, "valence_top_at": "Γ", "conduction_bottom_at": "Γ", "valence_spin_splitting_meV": 0, "valence_spin_splitting_coefficient_α_eV_Å": 0, "conduction_spin_splitting_meV": 0, "conduction_spin_splitting_coefficient_α_eV_Å": 0}, "structure": {"cell": {"a": 4.175, "c": 28.167}, "sites": [["Sr", "3a", 0, 0, 0], ["Pb", "6c", 0, 0, 0.2166], ["P", "6c", 0, 0, 0.4006]], "relaxed_in": "r²SCAN+rVV10", "starting_structure": "a calculated one from the Alexandria database"}, "ground_state": {"method": "r²SCAN+rVV10", "program": "dft", "energy_above_hull_meV_per_atom": 0, "magnetic_order": "none"}, "notes_on_the_results": {"notes": ["In so narrow a gap the coupling may have inverted the bands, which this calculation doesn't check.", "Without the coupling, neither edge is a threefold level that lies clear of the other bands, so no split-off energy is given."]}, "run_times": {"this_property": ["r²SCAN single point, 2 runs (5 atoms): 5 s (100 k-points) and 9 s (338 k-points) on 4 vCPUs (Intel Xeon).", "r²SCAN single point with band energies, 3 runs (5 atoms, 200 k-points): from 8 s (bands at 22 k-points) to 15 s (bands at 104 k-points) on 4 vCPUs (Intel Xeon), summing to 31 s.", "r²SCAN+SOC single point with band energies (5 atoms, 121 k-points, with a search for the band edges over many further k-points): 9 s on 16 vCPUs (Intel Xeon).", "Together these used 5.4 vCPU-minutes."]}}